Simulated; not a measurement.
{"formula": "C10H6N4O5Zn", "space_group": "P-1", "property": "effective masses", "method": {"name": "r²SCAN+rVV10 without spin–orbit coupling or phonons, as the bare bands' conductivity masses, averaged over each edge's carriers at 300 K", "program": "The DFT code and BoltzTraP2 26.3.1"}, "notes": ["A carrier's mass is the harmonic mean over directions.", "The distance to the next band is the least at one k-point, among the states within 0.1 eV of the edge.", "A density-of-states mass gives the effective density of states at 300 K, and can lie under the conductivity mass where a band isn't parabolic.", "Values are capped at 50 mₑ. A heavier mass is only rough, and the interpolation's noise can make it far too light.", "Coordinates of k are in the reciprocal axes of the conventional cell.", "The remaining notes are on the crystal's structure and ground state.", "The gap in r²SCAN+rVV10 is typically 20 to 30% too narrow, by our tests."], "caution": "Some of these results are doubtful; see the notes after them.", "values": {"electron_mass_mₑ": 14, "electron_masses_by_direction_mₑ": {"at 14° from a": 6.9, "at 10° from [101]": 16, "normal to the ac plane": "over 50"}, "electron_mass_within_layers_mₑ": 21, "electron_density_of_states_mass_mₑ": 12, "effective_density_of_conduction_states_at_300_K_per_cm3": 1.1e+21, "conduction_bottom_at": "zone-boundary point k = (0, 0, 0.5)", "distance_to_the_next_conduction_band_eV": 0.08, "hole_mass_mₑ": 8.5, "hole_masses_by_direction_mₑ": {"at 6° from b": 3.7, "at 4° from a": 14, "normal to the ab plane": "over 50"}, "hole_mass_within_layers_mₑ": 7.5, "hole_density_of_states_mass_mₑ": 8.3, "effective_density_of_valence_states_at_300_K_per_cm3": 6e+20, "valence_top_at": "zone-boundary point k = (0, 0, 0.5)", "distance_to_the_next_valence_band_eV": 0.12}, "structure": {"cell": {"a": 7.126, "b": 7.85, "c": 9.744, "alpha": 111.59, "beta": 107.33, "gamma": 92.09}, "sites": [["Zn", "2i", 0.0492, 0.3473, 0.1054], ["C", "2i", 0.0339, 0.1191, 0.4295], ["C", "2i", 0.0771, 0.2435, 0.3587], ["C", "2i", 0.0887, 0.0523, 0.6612], ["C", "2i", 0.1228, 0.1719, 0.5926], ["C", "2i", 0.2234, 0.7403, 0.212], ["C", "2i", 0.2484, 0.3536, 0.6853], ["C", "2i", 0.3702, 0.8685, 0.3592], ["C", "2i", 0.3966, 0.8411, 0.4964], ["C", "2i", 0.4519, 0.0443, 0.2147], ["C", "2i", 0.4749, 0.027, 0.3626], ["O", "2i", -0.0031, 0.8101, 0.7926], ["O", "2i", 0.1076, 0.6124, 0.2111], ["O", "2i", 0.2724, 0.2931, 0.0242], ["O", "2i", 0.3363, 0.4205, 0.8305], ["O", "2i", 0.4504, 0.8286, 0.7974], ["N", "2i", 0.1915, 0.4055, 0.4443], ["N", "2i", 0.2001, 0.767, 0.082], ["N", "2i", 0.2681, 0.4532, 0.602], ["N", "2i", 0.3208, 0.9103, 0.0867], ["H", "2i", 0.1545, 0.0917, 0.7861], ["H", "2i", 0.303, 0.3509, 0.9549], ["H", "2i", 0.2989, 0.9128, -0.0209], ["H", "2i", 0.3135, 0.7186, 0.4902], ["H", "2i", 0.3454, 0.5856, 0.6637], ["H", "2i", 0.3962, 0.2723, 0.0892]], "relaxed_in": "r²SCAN+rVV10", "starting_structure": "a measured one from the Crystallography Open Database"}, "ground_state": {"method": "r²SCAN+rVV10", "program": "dft", "energy_above_hull_meV_per_atom": 207, "magnetic_order": "none"}, "notes_on_the_results": {"notes": ["Electrons, whose edge lies at the zone-boundary point k = (0, 0, 0.5): 6.92 mₑ at 14° from a, 16.0 at 10° from [101] and 400 normal to the ac plane, with a harmonic mean of 14.3. Within the layers the mass runs from 15.2 mₑ at 19° from c to 35.7 at 28° from the normal to the ac plane, with a harmonic mean of 21.3. Their density-of-states mass, with all bands and valleys, is 12.2 mₑ. At the edge's own wavevector, the next band lies 0.09 eV higher. Among the states within 0.1 eV of the edge, that vertical distance falls to about 0.08 eV.", "Holes, whose edge lies at the zone-boundary point k = (0, 0, 0.5): 3.72 mₑ at 6° from b, 14.1 at 4° from a and 67 normal to the ab plane, with a harmonic mean of 8.47. Within the layers the mass runs from 4.02 mₑ at 19° from [110] to 57 at 14° from the normal to the ab plane, with a harmonic mean of 7.50, or 7.44 with the heavier counted as 50. Their density-of-states mass, with all bands and valleys, is 8.29 mₑ. At the edge's own wavevector, the next band lies 0.32 eV lower. Among the states within 0.1 eV of the edge, that vertical distance falls to about 0.12 eV."], "on_the_method": {"known_error": "We have no test on bands as narrow as its electrons' and holes', whose masses depend strongly on the functional, and whose real carriers often hop as small polarons."}}, "run_times": {"this_property": ["r²SCAN+rVV10 single point with band energies, 5 runs (52 atoms, 36 k-points): from 12 s (bands at 1 k-point) to 52 s (bands at 320 k-points) on 16 vCPUs (AMD EPYC), summing to 3.1 min.", "BoltzTraP2, band interpolation and Boltzmann transport (52 atoms, 5 bands, 321 irreducible k-points): 3 s on 4 vCPUs (AMD EPYC).", "Together these used 50 vCPU-minutes."]}}